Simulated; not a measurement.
{"formula": "Mg5WRh6", "space_group": "Immm", "property": "optical response and colour of a metal", "method": {"name": "r²SCAN", "program": "dft", "known_error": "In our tests on 21 metals, its reflectance near 633 nm missed the measured one by 4 percentage points in the median, but by 19 to 28 in copper, TiN and AuAl₂, and in an earlier test by 38 in VN."}, "notes": ["The spectrum is that of independent particles, without local fields or spin–orbit coupling. The free electrons' damping isn't calculated, but taken as 0.1 eV. The transitions between bands are smeared by 0.1 eV, and their lifetimes, which would smooth peaks and dips, are left out.", "A reflectance is a flat surface's at normal incidence, and the colour is that of its mirror reflection in daylight. They and ε are means over polarisations. The film is free-standing and has that mean ε, and the sunlight is AM1.5G. The sphere is far smaller than the wavelength, and a value for a range is a mean over photon energy.", "The lowest plasmon is taken as the first energy at which ε₁ rises through zero with an ε₂ under 2, or under 5 if that zero is sharp. The strongest peak of energy loss can lie far higher. Over 8 eV ε₁ often grazes zero, so the plasmon can be many eV wide, and another zero could have counted. Its energy hasn't been tested against measurement."], "values": {"unscreened_plasma_energy_of_free_electrons_eV": 4.03, "least_unscreened_plasma_energy_over_polarisations_eV": 3.39, "polarisation_of_plasmon_and_onset": "along a", "lowest_plasmon_eV": 15.92, "interband_onset_eV": null, "reflectance_percent": {"450 nm": 56, "550 nm": 56, "633 nm": 55, "650 nm": 55}, "permittivity_at_633_nm": {"ε1": 3.0, "ε2": 24}, "interband_ε2": {"0.5 eV": 72, "0.75 eV": 35, "1 eV": 33, "1.25 eV": 30, "1.5 eV": 24, "2 eV": 24, "3 eV": 17, "5 eV": 7.3}, "colour_CIELAB": {"L*": 80, "a*": 0, "b*": 0, "C*": 0}, "sunlight_absorbed_by_an_opaque_piece_percent": 41, "daylight_through_a_10_nm_film_percent": 19, "width_of_hyperbolic_range_eV": 0.0, "absorption_of_a_small_sphere_in_water_um2_per_um3": {"400 to 700 nm": 13, "700 to 1350 nm": 5.2}, "mean_interband_ε2_from_800_to_2500_nm": 36}, "structure": {"cell": {"a": 4.375, "b": 6.196, "c": 13.064}, "sites": [["Mg", "2a", 0, 0, 0], ["Mg", "4i", 0, 0, 0.3283], ["Mg", "4j", 0.5, 0, 0.1665], ["W", "2d", 0.5, 0, 0.5], ["Rh", "4h", 0, 0.2375, 0.5], ["Rh", "8l", 0, 0.2575, 0.1604]], "relaxed_in": "r²SCAN", "starting_structure": "a guess, made by putting other elements into another crystal's structure, and relaxing or resizing it with learned potentials"}, "ground_state": {"method": "r²SCAN", "program": "dft", "energy_above_hull_meV_per_atom": 0, "magnetic_order": "none"}, "notes_on_the_results": {"notes": ["The free electrons' plasma energy is 4.03 eV (4.4 along a, 4.2 along b and 3.4 along c). The plasmon is given for light polarised along a, where the crystal conducts best. That polarisation's ε₁ first rises through zero at 1.69 eV, but with an ε₂ of 21 that is too damped to count as a plasmon. The lowest zero that is sharp, or has little loss, is the plasmon at 15.92 eV.", "For light polarised along a, the ε₂ of the transitions between bands is already over 1 at 0.3 eV, the lowest energy that is looked at, so no onset is given. A clear window, in which it stays under 1 just above the plasmon, is looked for only where the plasmon lies under 5 eV.", "At 633 nm, by axis, ε is 0.14 + 23i along a, 9.2 + 26i along b and −0.39 + 23i along c. Depending on the polarisation, it reflects 56% along a, 54% along b and 56% along c, a contrast of 2 points.", "The absorption of a small sphere of it in water has no strong, clear peak between 0.5 and 5 eV, but rises to 74 μm² per μm³ by 5 eV. The sphere's plasmon needs ε₁ near −3.5 and a small ε₂.", "From 1.33 eV to 2.40 eV, ε₁ is negative for one polarisation and positive for another, and that is the widest of several such stretches. But to count as hyperbolic it has to be larger in size than ε₂ in both, and no such range is 0.05 eV wide. Within that stretch it comes nearest at 1.53 eV, where ε is −2.6 + 24i along a, 2.1 + 19i along b and 1.0 + 31i along c."]}, "run_times": {"this_property": ["r²SCAN single point with independent-particle optics (12 atoms, 320 k-points, 160-point k-mesh for the optics, 174 bands, k·p interpolation between the k-points): 2.1 min on 4 vCPUs (AMD EPYC)."]}}